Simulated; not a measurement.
{"property": "formation energy and charge levels of a defect in a 2D semiconductor or insulator", "host": "monolayer SnSe₂ (1T)", "formula": "SnSe2", "defect": "Ge on a site of Sn beside an adatom of H", "symbol": "Ge_Sn–H_ad", "series": ["Atoms on a site of Sn, beside an adatom of H, in monolayer SnSe₂, with what is put in changing", "Monolayers with Ge on the site of a cation beside H as an adatom, with the host changing"], "method": "Plane-wave PAW DFT in our DFT code, on a free-standing monolayer that repeats only in its plane, with no symmetry and no vibrations. r²SCAN+rVV10 made 98 rough relaxations in a cell of 36 sites at one k-point, from different sites, remade bonds, random moves and net spins, and from the lowest neutral shapes among 120 relaxations in a learned potential. The search had no starts from the learned potential PET-MAD. In 3,051 other cases its starts gave a neutral form over 0.1 eV (4% of a typical gap) below the other first starts' in 1.0%, and such a form of another defect in 2.4%. That test covered only neutral states. r²SCAN+rVV10 relaxed the lowest few at each charge in the main cell of 108 sites at Γ, and HSE06, which has no dispersion here, relaxed the lowest few of those, and each charge's shape at the next. r²SCAN+rVV10 also tried HSE06's lowest. rev-vdW-DF2 relaxed only r²SCAN+rVV10's lowest, or failing that HSE06's. Each of these three functionals has its own lattice, which is held. Forces were brought under 0.025 eV/Å. The charges from −2 to +2 were tried. The screened hybrid is a single point on HSE06's structure. It is r²SCAN with a share of exact exchange that follows the sheet's calculated screening, from 10% at short range to 100% at long range. Spin–orbit coupling is only in the values that name it, which are single points with any moment along the normal. Each listed charge's lowest state in the main cell was tested by our DFT code's search for lower electronic states. A charged cell is corrected to a lone defect by our own form of the dielectric-slab correction (after Komsa and others, Phys. Rev. X 4, 031044), with r²SCAN+rVV10's static polarisabilities and the far atoms' potentials. The large cell has 192 sites.", "lab_check_and_known_error": "This kind missed its lab check for levels, sites and ionisation energies, and passed it for the type of doping. The levels were measured by tunnelling in Mo and W dichalcogenides on substrates, while these sheets are free, and are themselves uncertain by 0.1 to 0.35 eV. With spin–orbit shifts added, HSE06's one-electron levels missed 21 measured depths by 0.30 eV on average (14% of the gap, against a mark of 10%), mostly by being shallower, and ordered 87% of clearly different pairs rightly. Its charge transition levels missed 12 by 0.29 eV (15%), the screened hybrid's by 0.27 (14%), and both ordered only 55% rightly. HSE06 had the measured type of doping in 24 of 26 cases, and the site, shape or spin in 10 of 14, some of them measured on thicker crystals, and two hosts' ionisation energies missed by 3% on average. Before doubtful measurements were set aside those were 25 of 29, 10 of 15 and, for three hosts, 6%. No formation energy was checked against a measurement. In r²SCAN+rVV10, and mostly in Mo and W dichalcogenides, a cell about twice as large moved formation energies and levels by 0.02 eV on average (under 1% of the mean energy or gap), though a shallow carrier's can move by 0.2. In that functional VASP repeated 49 formation energies to 0.02 eV on average (0.7% of their mean size), and 99 levels to under 0.01 eV (0.3% of the gap). In 59 cases from across this kind, a search with three times the starts found an HSE06 state that was over 0.1 eV lower (4% of a typical gap) at 10 of 195 charges, by up to 0.85 eV, though at none in a Mo or W dichalcogenide.", "definitions": "A defect counts as named while its guests stay near their sites and no other atom leaves its own by most of a bond. Other defects of the same atoms, such as swaps, weren't searched in full. Charge transition levels are thermodynamic, between the lowest shapes and spins found at each charge, and include the weakly screened energy of charging a sheet in vacuum. Of the band gaps, only the screened hybrid's and G₀W₀'s have that energy too, so a level just beyond another method's edge (a negative depth) can be inside a free sheet's gap. The screened hybrid's depths can be a few tenths of an eV too large, as its gap is mostly wider than G₀W₀'s and lacks spin–orbit coupling. A substrate or a dielectric would narrow the gap, and make donors and acceptors shallower. A carrier spreads over the cell if its mean weight on the outer half of the atoms is over 60% of that on all. A charge that is only such a carrier isn't counted, and a method that doesn't hold a charge has no value for its levels. A defect that is positive at mid-gap acts as a donor, and one that is negative as an acceptor, while a neutral one may still be a deep trap. There two charges are given where a level lies within 0.1 eV, and a neutral defect's spread carrier counts as given up. The screening length is 2π times the in-plane polarisability. One-electron levels are Kohn–Sham eigenvalues above that method's valence band, aligned by the far atoms with no charge correction. They're among the ten bands on either side of the last filled one, less those that spread over the cell. Without spin or spin–orbit coupling each holds two electrons. HSE06's solid reservoirs have r²SCAN+rVV10's cells, which are scaled to its own minimum unless they hold layers, chains or molecules. In a limit that is rich in one of the host's elements, the monolayer sets the other's, and no further compound is considered. A method in which the monolayer is unstable against its elements has no such limits. Heights count from the bent sheet, and nearest atoms are in Å from the defect's middle, with z along the normal. Moments are Hirshfeld's. A small v is a vacancy.", "notes": ["At the charge -2, r²SCAN+rVV10 didn't hold a further electron at the defect.", "In HSE06 the charge -1 is stable over less than 0.15 eV, which is within the method's error."], "host_values": {"lattice_constants_Å": {"HSE06": [3.823], "r²SCAN+rVV10": [3.815], "rev-vdW-DF2": [3.848]}, "bonds_in_HSE06_Å": {"Sn–Se": [2.7]}, "band_gap_eV": {"HSE06": 1.52, "screened hybrid": 2.36, "r²SCAN+rVV10": 1.1, "rev-vdW-DF2": 0.71, "r²SCAN+rVV10 with spin–orbit coupling": 1.08, "G₀W₀ from r²SCAN, on HSE06's structure": 2.19}, "valence_band_from_the_vacuum_eV": {"HSE06": -6.58, "screened hybrid": -7.05, "r²SCAN+rVV10": -6.34, "rev-vdW-DF2": -6.17, "r²SCAN+rVV10 with spin–orbit coupling": -6.29}, "static_screening_length_in_r²SCAN+rVV10_Å": 57.8, "carriers_trapped_by_the_perfect_sheet": {"about": "In the same cells and methods, the sheet with no defect was searched for a pair of holes or of electrons that traps itself, from joined atoms and broken bonds, and in HSE06 for a single carrier, from a few distortions. A positive depth means that they are lower trapped than in the band, and a negative one that the state is metastable. No barrier to trapping was calculated, and none of this was checked against a measurement.", "states": [{"carriers": "two holes", "structure_in_HSE06": "Of the host's atoms, these have drawn together: Se–Se from 3.82 to 2.39 Å. Of the host's atoms, these have drawn apart: Se–Sn from 2.70 to 3.85 Å (×2). The sheet bends by 0.2 Å across the cell.", "transition": "(+2/0)", "above_the_valence_band_eV": {"HSE06": -0.08, "screened hybrid": 0.24, "r²SCAN+rVV10": -0.44}}]}, "formation_energy_eV_per_formula_unit": {"HSE06": -1.22, "r²SCAN+rVV10": -1.11, "rev-vdW-DF2": -0.81}}, "formation_energy_when_neutral_eV": {"caution": "Some of these results are doubtful; see the notes after them.", "from diamond-structure Ge, H₂ gas and α-Sn": {"HSE06": 1.25, "r²SCAN+rVV10": 1.28, "rev-vdW-DF2": 0.92, "r²SCAN+rVV10 in the large cell": 1.31}, "on the two limits": "They are lower bounds, since a guest's own compounds with the host's elements may form first, which can raise them by several eV.", "Sn-rich, with Ge from diamond-structure Ge and H from H₂ gas": {"HSE06": 1.25, "r²SCAN+rVV10": 1.28, "rev-vdW-DF2": 0.92}, "Se-rich, with Ge from diamond-structure Ge and H from H₂ gas": {"HSE06": 0.03, "r²SCAN+rVV10": 0.16, "rev-vdW-DF2": 0.11}, "notes_on_the_results": {"caution": ["In rev-vdW-DF2 a carrier spreads over the cell, unlike in HSE06."]}}, "energy_to_part_it_into_its_two_neutral_defects_eV": {"HSE06": 0.43, "r²SCAN+rVV10": 0.38, "rev-vdW-DF2": 0.29}, "charge_with_the_Fermi_level_at_mid_gap": {"HSE06": "+1", "screened hybrid": "+1", "r²SCAN+rVV10": "+1", "rev-vdW-DF2": "+1"}, "charges_stable_within_the_gap": {"HSE06": [1, 0, -1], "screened hybrid": [1, 0, -1]}, "charge_transition_levels": [{"transition": "(+2/+1)", "from_the_vacuum_eV": {"HSE06": -7.05, "screened hybrid": -7.15, "r²SCAN+rVV10": -7.08, "rev-vdW-DF2": -6.93, "r²SCAN+rVV10 with spin–orbit coupling": -7.06, "r²SCAN+rVV10 in the large cell": -7.08}, "above_the_valence_band_eV": {"HSE06": -0.47, "screened hybrid": -0.11, "r²SCAN+rVV10": -0.74, "rev-vdW-DF2": -0.75, "r²SCAN+rVV10 with spin–orbit coupling": -0.77, "r²SCAN+rVV10 in the large cell": -0.75}, "below_the_conduction_band_eV": {"HSE06": 1.99, "screened hybrid": 2.47, "r²SCAN+rVV10": 1.84, "rev-vdW-DF2": 1.47, "r²SCAN+rVV10 with spin–orbit coupling": 1.84, "r²SCAN+rVV10 in the large cell": 1.85}, "notes_on_the_results": {"caution": ["In HSE06 and the screened hybrid the perfect sheet's own level for trapped holes is deeper than this one or within 0.2 eV of it, so in this step the defect holds them little better, if at all."]}}, {"transition": "(+1/0)", "caution": "Some of these results are doubtful; see the notes after them.", "from_the_vacuum_eV": {"HSE06": -5.52, "screened hybrid": -5.61, "r²SCAN+rVV10": -5.63, "rev-vdW-DF2": -5.8, "r²SCAN+rVV10 with spin–orbit coupling": -5.62, "r²SCAN+rVV10 in the large cell": -5.62}, "above_the_valence_band_eV": {"HSE06": 1.06, "screened hybrid": 1.44, "r²SCAN+rVV10": 0.7, "rev-vdW-DF2": 0.37, "r²SCAN+rVV10 with spin–orbit coupling": 0.67, "r²SCAN+rVV10 in the large cell": 0.72}, "below_the_conduction_band_eV": {"HSE06": 0.46, "screened hybrid": 0.92, "r²SCAN+rVV10": 0.4, "rev-vdW-DF2": 0.34, "r²SCAN+rVV10 with spin–orbit coupling": 0.41, "r²SCAN+rVV10 in the large cell": 0.38}, "notes_on_the_results": {"caution": ["In rev-vdW-DF2 a carrier spreads over the cell, unlike in HSE06."]}}, {"transition": "(0/-1)", "caution": "Some of these results are doubtful; see the notes after them.", "from_the_vacuum_eV": {"HSE06": -5.14, "screened hybrid": -5.15, "r²SCAN+rVV10": -5.16, "rev-vdW-DF2": -5.33, "r²SCAN+rVV10 with spin–orbit coupling": -5.15, "r²SCAN+rVV10 in the large cell": -5.14}, "above_the_valence_band_eV": {"HSE06": 1.44, "screened hybrid": 1.89, "r²SCAN+rVV10": 1.18, "rev-vdW-DF2": 0.84, "r²SCAN+rVV10 with spin–orbit coupling": 1.15, "r²SCAN+rVV10 in the large cell": 1.2}, "below_the_conduction_band_eV": {"HSE06": 0.08, "screened hybrid": 0.47, "r²SCAN+rVV10": -0.07, "rev-vdW-DF2": -0.13, "r²SCAN+rVV10 with spin–orbit coupling": -0.07, "r²SCAN+rVV10 in the large cell": -0.1}, "notes_on_the_results": {"caution": ["In rev-vdW-DF2 a carrier spreads over the cell, unlike in HSE06."]}}], "agreement_of_the_methods": "HSE06, r²SCAN+rVV10 and rev-vdW-DF2 agree on the sign of the formation energy from the elements, and span 0.36 eV, or 28% of the largest. HSE06, screened hybrid, r²SCAN+rVV10 and rev-vdW-DF2 agree on its charge at mid-gap. From the vacuum, the 4 functionals' (+2/+1) levels span 0.22 eV, or 14% of HSE06's gap. From the vacuum, the 4 functionals' (+1/0) levels span 0.28 eV, or 18% of HSE06's gap. From the vacuum, the 4 functionals' (0/-1) levels span 0.19 eV, or 12% of HSE06's gap.", "states": [{"charge": 2, "method": "HSE06", "net_spin_μB": 1, "structure": "One Ge lies 0.78 Å along the normal and 0.41 Å sideways from a site of Sn, with 4 Se at 2.37 (×3) and 2.40 Å. From it, that site's other neighbours are 2 Se at 3.67 and 3.82 Å. One H lies 1.11 Å beyond the sheet's outer plane of atoms, leaning from its nearest atom, with 1 Se at 1.47 Å. The sheet bends by 0.3 Å across the cell. The Ge and the H are 5.12 Å apart.", "largest_moments_μB": ["Se 0.56", "Se 0.21"], "Bader_charges_e": ["Ge +1.06", "H -0.03"], "one_electron_levels_in_the_gap_eV": {"HSE06": ["0.92: down, empty, 88% on Se, 11% on Sn"], "r²SCAN+rVV10 with spin–orbit coupling": ["0.22: empty"]}, "charge_correction_eV": 2.21, "nearest_atoms": ["Ge 1.55 0.95 -0.81", "H -1.55 -0.95 2.79", "Se -0.47 -0.54 1.87", "Se 1.60 2.34 1.14", "Se 1.52 -1.42 -1.12", "Se -0.50 1.63 -1.78", "Se 3.51 1.66 -1.94", "Se -4.29 -0.53 1.68", "Sn -2.42 0.52 0.10", "Se 3.96 -0.57 1.74", "Sn -0.45 -2.81 0.37", "Se -2.38 -3.92 1.80", "Sn -0.42 3.87 -0.18", "Sn 3.49 3.90 -0.25", "Sn 5.40 0.54 -0.22", "Sn 3.55 -2.76 0.27", "Se -2.24 2.76 1.48", "Se 1.51 4.94 -1.70"], "next_states_found": [{"higher_by_eV": {"HSE06": 0.19}, "net_spin_μB": 1, "structure": "One Ge lies 0.66 Å sideways from a site of Sn, with 4 Se at 2.38 Å. From it, that site's other neighbours are 2 Se at 3.56 and 3.70 Å. One H lies 1.18 Å beyond the sheet's outer plane of atoms, leaning from its nearest atom, with 1 Se at 1.47 Å. The sheet bends by 0.3 Å across the cell. The Ge and the H are 5.03 Å apart."}]}, {"charge": 1, "method": "HSE06", "net_spin_μB": 0, "structure": "One Ge lies 0.31 Å along the normal and 0.34 Å sideways from a site of Sn, with 5 Se at 2.39, 2.52 (×2) and 2.54 (×2) Å. From it, that site's other neighbours are 1 Se at 3.46 Å. One H lies 1.07 Å beyond the sheet's outer plane of atoms, leaning from its nearest atom, with 1 Se at 1.47 Å. The sheet bends by 0.2 Å across the cell. The Ge and the H are 4.92 Å apart.", "Bader_charges_e": ["Ge +1.08", "H -0.03"], "one_electron_levels_in_the_gap_eV": {"HSE06": [], "r²SCAN+rVV10 with spin–orbit coupling": []}, "charge_correction_eV": 0.56, "nearest_atoms": ["Ge 1.68 0.96 -0.30", "H -1.68 -0.96 2.74", "Se -0.63 -0.37 1.89", "Se 3.33 1.92 -1.73", "Se 1.46 2.83 1.41", "Se 3.19 -0.16 1.42", "Se 1.29 -1.27 -1.39", "Se -0.45 1.75 -1.41", "Se -4.42 -0.31 1.67", "Se -2.48 -3.68 1.68", "Sn -2.49 0.78 0.17", "Sn -0.56 -2.56 0.18", "Sn 3.33 4.15 -0.08", "Sn 5.27 0.80 -0.08", "Sn 3.29 -2.49 0.02", "Sn -0.51 4.08 0.01", "Sn -4.38 -2.54 0.12"], "next_states_found": [{"higher_by_eV": {"HSE06": 0.01}, "net_spin_μB": 0, "structure": "One Ge lies 0.77 Å along the normal and 0.37 Å sideways from a site of Sn, with 4 Se at 2.36, 2.39 (×2) and 2.42 Å. From it, that site's other neighbours are 2 Se at 3.55 and 3.62 Å. One H lies 1.02 Å beyond the sheet's outer plane of atoms, leaning from its nearest atom, with 1 Se at 1.47 Å. The sheet bends by 0.2 Å across the cell. The Ge and the H are 5.04 Å apart."}, {"higher_by_eV": {"HSE06": 0.04}, "net_spin_μB": 0, "structure": "One Ge lies 0.33 Å along the normal and 0.33 Å sideways from a site of Sn, with 5 Se at 2.39, 2.51 (×2) and 2.55 (×2) Å. From it, that site's other neighbours are 1 Se at 3.80 Å. One H lies 1.85 Å along the normal and 1.17 Å sideways from a site of Sn, with 1 Se at 1.47 Å. The sheet bends by 0.2 Å across the cell. The Ge and the H are 2.70 Å apart."}]}, {"charge": 0, "method": "HSE06", "net_spin_μB": 1, "structure": "One Ge lies 0.19 Å along the normal and 0.25 Å sideways from a site of Sn, with 5 Se at 2.45, 2.65 (×2) and 2.67 (×2) Å. From it, that site's other neighbours are 1 Se at 3.22 Å. One H lies 0.98 Å beyond the sheet's outer plane of atoms, leaning from its nearest atom, with 1 Se at 1.47 Å. The Ge and the H are 4.68 Å apart.", "largest_moments_μB": ["Ge 0.18", "Se 0.13", "Se 0.13", "Se 0.13", "Se 0.13"], "Bader_charges_e": ["Ge +0.91", "H -0.04"], "one_electron_levels_in_the_gap_eV": {"HSE06": ["0.92: up, filled, 71% on Se, 18% on Ge, 10% on Sn"], "r²SCAN+rVV10 with spin–orbit coupling": ["0.77: filled"]}, "nearest_atoms": ["Ge 1.64 0.95 -0.14", "H -1.64 -0.95 2.61", "Se -0.57 -0.33 1.81", "Se 3.35 1.94 -1.60", "Se 1.38 -1.33 -1.45", "Se -0.47 1.87 -1.45", "Se 3.34 -0.21 1.55", "Se 1.48 3.01 1.55", "Se -2.41 -3.62 1.61", "Se -4.35 -0.27 1.61", "Sn -0.48 -2.51 0.08", "Sn -2.42 0.84 0.08", "Sn 5.27 0.82 0.01", "Sn 3.35 4.16 0.01", "Sn -0.45 4.11 0.05", "Sn 3.33 -2.44 0.05", "Sn -4.32 -2.49 0.05", "Se -2.38 -1.37 -1.45", "Se 1.43 -3.59 1.62", "Se -2.40 3.04 1.62"], "next_states_found": [{"higher_by_eV": {"HSE06": 0.05}, "net_spin_μB": 1, "structure": "One Ge lies 0.25 Å along the normal and 0.25 Å sideways from a site of Sn, with 5 Se at 2.44, 2.61 (×2) and 2.70 (×2) Å. From it, that site's other neighbours are 1 Se at 3.60 Å. One H lies 1.70 Å along the normal and 1.14 Å sideways from a site of Sn, with 1 Se at 1.48 Å. The Ge and the H are 2.43 Å apart."}, {"higher_by_eV": {"HSE06": 0.08}, "net_spin_μB": 1, "structure": "One Ge lies 0.31 Å along the normal and 0.34 Å sideways from a site of Sn, with 5 Se at 2.39 and 2.54 (×4) Å. From it, that site's other neighbours are 1 Se at 3.44 Å. One H lies 1.06 Å beyond the sheet's outer plane of atoms, leaning from its nearest atom, with 1 Se at 1.47 Å. The sheet bends by 0.2 Å across the cell. The Ge and the H are 4.91 Å apart."}]}, {"charge": -1, "method": "HSE06", "net_spin_μB": 0, "structure": "One Ge lies 0.06 Å along the normal and 0.13 Å sideways from a site of Sn, with 5 Se at 2.52, 2.78 (×2) and 2.81 (×2) Å. From it, that site's other neighbours are 1 Se at 3.03 Å. One H lies 0.84 Å beyond the sheet's outer plane of atoms, leaning from its nearest atom, with 1 Se at 1.48 Å. The Ge and the H are 4.50 Å apart.", "Bader_charges_e": ["Ge +0.80", "H -0.06"], "one_electron_levels_in_the_gap_eV": {"HSE06": ["0.10: filled, 92% on Se, 7% on Sn", "0.79: filled, 72% on Se, 17% on Ge, 10% on Sn"], "r²SCAN+rVV10 with spin–orbit coupling": ["0.71 (×2): filled"]}, "charge_correction_eV": 0.53, "nearest_atoms": ["Ge 1.64 0.95 0.01", "H -1.64 -0.95 2.43", "Se -0.49 -0.28 1.77", "Se 3.40 1.97 -1.48", "Se -0.44 2.01 -1.50", "Se 1.52 -1.38 -1.51", "Se 3.55 -0.26 1.66", "Se 1.55 3.21 1.66", "Se -2.30 -3.55 1.55", "Se -4.22 -0.21 1.55", "Sn -0.34 -2.45 0.01", "Sn -2.29 0.93 0.01", "Sn 5.33 0.86 0.08", "Sn 3.41 4.19 0.08", "Sn -0.35 4.16 0.07", "Sn 3.43 -2.38 0.07", "Sn -4.20 -2.42 -0.01", "Se -2.27 -1.31 -1.51", "Se 1.52 -3.56 1.61", "Se -2.33 3.10 1.61"]}], "lowest_neutral_shapes_of_the_search": [{"method": "r²SCAN+rVV10, roughly, in the small cell", "above_the_lowest_eV": 0.0, "net_spin_μB": 1, "structure": "One Ge lies 0.19 Å along the normal and 0.21 Å sideways from a site of Sn, with 5 Se at 2.45, 2.65 (×2) and 2.70 (×2) Å. From it, that site's other neighbours are 1 Se at 3.15 Å. One H lies 0.95 Å beyond the sheet's outer plane of atoms, leaning from its nearest atom, with 1 Se at 1.47 Å. The Ge and the H are 4.62 Å apart."}, {"method": "r²SCAN+rVV10, roughly, in the small cell", "above_the_lowest_eV": 0.06, "net_spin_μB": 1, "structure": "One Ge lies 0.26 Å along the normal and 0.22 Å sideways from a site of Sn, with 5 Se at 2.45, 2.62 (×2) and 2.74 (×2) Å. From it, that site's other neighbours are 1 Se at 3.51 Å. One H lies 1.54 Å along the normal and 1.12 Å sideways from a site of Sn, with 1 Se at 1.49 Å. The Ge and the H are 2.25 Å apart."}, {"method": "r²SCAN+rVV10, roughly, in the small cell", "above_the_lowest_eV": 0.44, "net_spin_μB": 1, "structure": "One Ge lies on a site of Sn, with 6 Se at 2.65, 2.68 (×2), 2.70 (×2) and 2.76 Å. One H lies 0.38 Å beyond the sheet's outer plane of atoms, leaning from its nearest atom, with 1 Se at 1.48 Å. Of the host's atoms, these have drawn apart: Se–Sn from 2.71 to 3.68 Å. The Ge and the H are 4.36 Å apart."}, {"method": "r²SCAN+rVV10, roughly, in the small cell", "above_the_lowest_eV": 0.46, "net_spin_μB": 1, "structure": "One Ge lies 0.76 Å along the normal and 0.32 Å sideways from a site of Sn, with 4 Se at 2.36 and 2.40 (×3) Å. From it, that site's other neighbours are 2 Se at 3.43 and 3.60 Å. One H lies 0.93 Å beyond the sheet's outer plane of atoms, leaning from its nearest atom, with 1 Se at 1.47 Å. The Ge and the H are 5.01 Å apart."}], "run_times": ["r²SCAN+rVV10 single point in our DFT code (36 atoms): 18 s on 4 vCPUs (AMD EPYC).", "r²SCAN+rVV10 rough relaxations of the search, up to eight in turn, in our DFT code, 17 runs (37 atoms): 65 to 1,679 s each on 4 vCPUs (AMD EPYC 9755).", "relaxations with a learned potential, and not DFT (37 atoms): 9 s on one shared H100.", "r²SCAN+rVV10 single point in our DFT code, 6 runs (108 to 109 atoms): 64 to 309 s each on 16 vCPUs (AMD EPYC, AMD EPYC 9755).", "r²SCAN+rVV10 relaxation in our DFT code, 13 runs (109 atoms): 301 to 982 s each on 16 vCPUs (AMD EPYC 9755).", "HSE06 single point in our DFT code (108 atoms): 17 s on one H200.", "HSE06 relaxation in our DFT code, 14 runs (109 atoms): 18 to 53 s each on one H100.", "HSE06 search for a lower electronic state in our DFT code, 6 runs (109 atoms): 49 to 82 s each on one H100.", "r²SCAN+rVV10 search for a lower electronic state in our DFT code, 6 runs (109 atoms): 430 to 759 s each on 16 vCPUs (AMD EPYC 9755, Intel Xeon 6975P-C).", "screened hybrid single point in our DFT code (108 atoms): 58 s on one H200.", "screened hybrid single point with a search for a lower electronic state in our DFT code, 4 runs (109 atoms): 67 to 167 s each on one H100.", "rev-vdW-DF2 single point in our DFT code (108 atoms): 41 s on 16 vCPUs (AMD EPYC).", "rev-vdW-DF2 relaxation with a search for a lower electronic state in our DFT code, 4 runs (109 atoms): 250 to 812 s each on 16 vCPUs (AMD EPYC 9755).", "r²SCAN+rVV10 spin–orbit single point in our DFT code (108 atoms): 20 s on one H200.", "r²SCAN+rVV10 spin–orbit single point with a search for a lower electronic state in our DFT code, 4 runs (109 atoms): 17 to 54 s each on one H100.", "r²SCAN+rVV10 single point in our DFT code (192 atoms): 17 s on one H100.", "r²SCAN+rVV10 relaxation in our DFT code, 4 runs (193 atoms): 20 to 41 s each on one H100."]}